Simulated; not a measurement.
{"formula": "C4H6N2O", "space_group": "C2/c", "property": "band gap", "method": {"name": "HSE06, without phonons or spin–orbit coupling, but for the values that name the coupling", "program": "dft", "known_error": "In our tests on crystals of molecules or rare-gas atoms, HSE06's gap was 2 to 4.6 eV narrower than our G₀W₀'s and 3.8 narrower than one measured band gap, though 0.3 above one edge of absorption."}, "structure": {"cell": {"a": 13.871, "b": 6.988, "c": 11.411, "beta": 125.31}, "sites": [["C", "8f", 0.059, 0.2276, 0.4283], ["C", "8f", 0.1094, 0.2962, 0.5763], ["C", "8f", 0.1349, 0.3145, 0.781], ["C", "8f", 0.2092, 0.4039, 0.6642], ["H", "8f", 0.0377, 0.2294, 0.1365], ["H", "8f", 0.035, 0.0576, 0.8968], ["H", "8f", 0.0875, 0.3222, 0.3774], ["H", "8f", 0.1247, 0.3006, 0.8674], ["H", "8f", 0.2086, 0.0237, 0.1122], ["H", "8f", 0.2292, 0.0327, 0.3533], ["O", "8f", 0.1, 0.0381, 0.4309], ["N", "8f", 0.0641, 0.2397, 0.6512], ["N", "8f", 0.2234, 0.4143, 0.7933]], "relaxed_in": "r²SCAN+rVV10", "starting_structure": "a measured one from the Crystallography Open Database"}, "values": {"band_gap_eV": 5.76, "gap_type": "direct", "valence_top_at": "Γ", "conduction_bottom_at": "Γ", "least_direct_gap_eV": 5.76, "band_gap_with_spin_orbit_eV": 5.76}, "ground_state": {"method": "r²SCAN+rVV10", "program": "dft", "energy_above_hull_meV_per_atom": 193, "band_gap_eV": 4.83, "magnetic_order": "none"}, "notes_on_the_results": {"notes": ["Spin–orbit coupling doesn't change the gap in r²SCAN on this structure, and so is taken not to change HSE06's.", "The remaining notes are on the crystal's structure and ground state.", "Its volume ends 5% smaller than in the measured structure from which it began. The calculation leaves out thermal and zero-point expansion."]}, "run_times": {"this_property": ["HSE06 single point with band energies (52 atoms, 12 k-points, bands at 4 k-points): 40 s on 16 vCPUs (Intel Xeon).", "r²SCAN single point, 2 runs (52 atoms): 5 s (24 k-points) and 11 s (100 k-points) on 16 vCPUs (Intel Xeon).", "r²SCAN single point with band energies, 2 runs (52 atoms, 24 k-points): 6 s (bands at 5 k-points) and 14 s (bands at 63 k-points) on 16 vCPUs (Intel Xeon).", "r²SCAN+SOC single point with band energies (52 atoms, 24 k-points, with a search for the band edges over many further k-points): 45 s on 16 vCPUs (Intel Xeon).", "Together these used 32 vCPU-minutes.", "Of these, the runs added for a study of the band edges with spin–orbit coupling (methods run: r²SCAN, r²SCAN+SOC) used 22 vCPU-minutes.", "A calculation may also rest on runs that weren't added for it."]}}